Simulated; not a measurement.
{"formula": "Mg2Ni3In3", "space_group": "P6_3/mcm", "property": "optical response and colour of a metal", "method": {"name": "r²SCAN", "program": "dft", "known_error": "In our tests on 21 metals, its reflectance near 633 nm missed the measured one by 4 percentage points in the median, but by 19 to 28 in copper, TiN and AuAl₂, and in an earlier test by 38 in VN."}, "notes": ["The spectrum is that of independent particles, without local fields or spin–orbit coupling. The free electrons' damping isn't calculated, but taken as 0.1 eV. The transitions between bands are smeared by 0.1 eV, and their lifetimes, which would smooth peaks and dips, are left out.", "A reflectance is a flat surface's at normal incidence, and the colour is that of its mirror reflection in daylight. They and ε are means over polarisations. The film is free-standing and has that mean ε, and the sunlight is AM1.5G. The sphere is far smaller than the wavelength, and a value for a range is a mean over photon energy. The dip is the lowest clear local minimum from 390 to 750 nm, and its place is only rough.", "The lowest plasmon is taken as the first energy at which ε₁ rises through zero with an ε₂ under 2, or under 5 if that zero is sharp. The strongest peak of energy loss can lie far higher. Over 8 eV ε₁ often grazes zero, so the plasmon can be many eV wide, and another zero could have counted. Its energy hasn't been tested against measurement."], "values": {"unscreened_plasma_energy_of_free_electrons_eV": 3.93, "least_unscreened_plasma_energy_over_polarisations_eV": 3.83, "polarisation_of_plasmon_and_onset": "none, as they are those of the mean ε", "lowest_plasmon_eV": 12.78, "interband_onset_eV": null, "reflectance_percent": {"450 nm": 60, "550 nm": 54, "633 nm": 64, "650 nm": 65}, "permittivity_at_633_nm": {"ε1": -9.2, "ε2": 21}, "dip_in_reflectance": {"wavelength_nm": 530, "reflectance_percent": 53}, "interband_ε2": {"0.5 eV": 69, "0.75 eV": 44, "1 eV": 38, "1.25 eV": 41, "1.5 eV": 45, "2 eV": 20, "3 eV": 16, "5 eV": 5.7}, "plasmonic_quality_−ε1/ε2_at_633_nm": 0.45, "colour_CIELAB": {"L*": 80, "a*": 7, "b*": -2, "C*": 7}, "sunlight_absorbed_by_an_opaque_piece_percent": 36, "daylight_through_a_10_nm_film_percent": 24, "width_of_hyperbolic_range_eV": 0.0, "absorption_of_a_small_sphere_in_water_um2_per_um3": {"400 to 700 nm": 14, "700 to 1350 nm": 3.7}, "mean_interband_ε2_from_800_to_2500_nm": 44}, "structure": {"cell": {"a": 7.495, "c": 5.468}, "sites": [["Mg", "4d", "1/3", "2/3", 0], ["Ni", "6g", 0.3937, 0, 0.25], ["In", "6g", 0.7426, 0, 0.25]], "relaxed_in": "r²SCAN", "starting_structure": "a calculated one from the Alexandria database"}, "ground_state": {"method": "r²SCAN", "program": "dft", "energy_above_hull_meV_per_atom": 79, "magnetic_order": "none"}, "notes_on_the_results": {"notes": ["The free electrons' plasma energy is 3.93 eV (3.8 across c and 4.1 along c). The mean ε₁ first rises through zero at 1.01 eV, but with an ε₂ of 39 that is too damped to count as a plasmon. The lowest zero that is sharp, or has little loss, is the plasmon at 12.78 eV.", "Up to 8 eV, the mean ε₂ of the transitions between bands has a local peak of 21 at 2.6 eV. It is already over 1 at 0.3 eV, the lowest energy that is looked at, so no onset is given. A clear window, in which it stays under 1 just above the plasmon, is looked for only where the plasmon lies under 5 eV.", "At 633 nm, depending on the polarisation, it reflects 67% across c and 57% along c, a contrast of 10 points.", "The absorption of a small sphere of it in water has no strong, clear peak between 0.5 and 5 eV, but rises to 86 μm² per μm³ by 5 eV. The sphere's plasmon needs ε₁ near −3.5 and a small ε₂.", "From 0.81 eV to 1.42 eV, ε₁ is negative for one polarisation and positive for another, and that is the widest of several such stretches. But to count as hyperbolic it has to be larger in size than ε₂ in both, and no such range is 0.05 eV wide. Within that stretch it comes nearest at 1.12 eV, where ε is 9.4 + 40i across c and −7.9 + 33i along c."]}, "run_times": {"this_property": ["r²SCAN single point with independent-particle optics (16 atoms, 288 k-points, 226 bands, k·p interpolation between the k-points): 4.5 min on 4 vCPUs (Intel Xeon)."]}}